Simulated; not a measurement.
{"formula": "RbLiSiAs2", "space_group": "C2/m", "property": "effective masses", "method": {"name": "r²SCAN+rVV10 without spin–orbit coupling or phonons, as the bare bands' conductivity masses, averaged over each edge's carriers at 300 K", "program": "The DFT code and BoltzTraP2 26.3.1"}, "notes": ["A carrier's mass is the harmonic mean over directions.", "The distance to the next band is the least at one k-point, among the states within 0.1 eV of the edge.", "Values are capped at 50 mₑ. A heavier mass is only rough, and the interpolation's noise can make it far too light.", "Coordinates of k are in the reciprocal axes of the conventional cell."], "caution": "Some of these results are doubtful; see the notes after them.", "structure": {"cell": {"a": 13.378, "b": 3.913, "c": 10.514, "beta": 119.43}, "sites": [["Rb", "4i", 0.1745, 0, 0.1352], ["Li", "4i", 0.346, 0, 0.5733], ["Si", "4i", 0.0241, 0, 0.6619], ["As", "4i", 0.1494, 0, 0.5658], ["As", "4i", 0.4591, 0, 0.1892]], "relaxed_in": "r²SCAN+rVV10", "starting_structure": "a calculated one from the Alexandria database"}, "values": {"electron_mass_mₑ": 0.21, "electron_masses_by_direction_mₑ": {"along b": 0.09, "at 11° from c": 0.45, "at 11° from the normal to the bc plane": 0.94}, "electron_density_of_states_mass_mₑ": 0.29, "effective_density_of_conduction_states_at_300_K_per_cm3": 3.9e+18, "conduction_bottom_at": "Γ", "distance_to_the_next_conduction_band_eV": 0.76, "hole_mass_mₑ": 0.64, "hole_masses_by_direction_mₑ": {"along b": 0.27, "along a": 1.1, "normal to the ab plane": "over 50"}, "hole_density_of_states_mass_mₑ": 1.7, "effective_density_of_valence_states_at_300_K_per_cm3": 5.5e+19, "valence_top_at": "zone-boundary point k = (1, 0, −0.5)", "distance_to_the_next_valence_band_eV": 0.5}, "ground_state": {"method": "r²SCAN+rVV10", "program": "dft", "energy_above_hull_meV_per_atom": 16, "magnetic_order": "none"}, "notes_on_the_results": {"notes": ["Holes, whose edge lies at the zone-boundary point k = (1, 0, −0.5): 0.27 mₑ along b, 1.10 along a and 110 normal to the ab plane, with a harmonic mean of 0.64. Their density-of-states mass, with all bands and valleys, is 1.69 mₑ. At the edge's own wavevector, the next band lies 0.59 eV lower. Among the states within 0.1 eV of the edge, that vertical distance falls to about 0.50 eV.", "The gap of these bands, 0.23 eV, is well under HSE06's with spin–orbit coupling, 0.60, so a light band's mass is probably too light.", "The remaining notes are on the crystal's structure and ground state.", "In r²SCAN+rVV10, a gap as narrow as this crystal's is often half the real one, or less."], "on_the_method": {"known_error": "These bands' gap is far from HSE06's, which our tests don't cover, and a light band's mass can then be off by a factor of two or more."}}, "run_times": {"this_property": ["r²SCAN+rVV10 single point with band energies, 6 runs (10 atoms, 108 k-points): from 4 s (bands at 67 k-points) to 10 s (bands at 320 k-points) on 16 vCPUs, summing to 34 s.", "BoltzTraP2, band interpolation and Boltzmann transport (10 atoms, 2 bands, 615 irreducible k-points): 21 s on 4 vCPUs (Intel Xeon).", "Together these used 10 vCPU-minutes."]}}